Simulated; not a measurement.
{"formula": "SiC", "space_group": "R3m", "property": "surface energy and band edges", "of": {"face": "(1 0 -1 1)", "terminations": ["C, with Si at 0.09 Å, C at 0.76 Å, Si at 0.86 Å and C at 1.01 Å beneath it as cut", "Si, with C at 0.10 Å, Si at 0.76 Å, C at 0.86 Å and Si at 1.02 Å beneath it as cut"]}, "method": {"name": "r²SCAN on a slab, with HSE06 for the band edges that are marked so", "program": "dft", "known_error": "In our tests on ten faces, ionisation energies were on average 0.4 eV off in HSE06 and 0.8 in r²SCAN, and up to 1.1 and 1.7 too low (MgO), and seven faces' affinities 0.3 and 0.4 eV off on average, and up to 0.9 and 1.2; the surface energy is untested."}, "notes": ["The band edges given are the crystal's own.", "Broken Si–C bonds may be left dangling, and a face that rebonds can have a far lower energy and other band edges.", "The surface stress is rough: in our test on one face of a metal, it went from 0.8 to 1.9 N/m with the mesh and the thickness.", "The cut isn't flat, but goes round some atoms.", "The cut breaks 12.9 Si–C (1.88 to 1.89 Å) bonds per nm², for the two new faces together.", "The slab's two sides differ, so its energy and stress are their means, and any pair of numbers is in the order of the terminations.", "The slab is bare and stoichiometric. A learned potential (PET-OMat) chose its cut and starting positions, from which r²SCAN relaxed it, with its middle held. A reconstruction may have been missed.", "The remaining notes are on the crystal's structure and ground state.", "The gap in r²SCAN is typically 20 to 30% too narrow, by our tests."], "caution": "Some of these results are doubtful; see the notes after them.", "structure": {"cell": {"a": 3.079, "c": 52.864}, "sites": [["Si", "3a", 0, 0, 0], ["Si", "3a", 0, 0, 0.0953], ["Si", "3a", 0, 0, 0.2381], ["Si", "3a", 0, 0, 0.381], ["Si", "3a", 0, 0, 0.5238], ["Si", "3a", 0, 0, 0.6191], ["Si", "3a", 0, 0, 0.8095], ["C", "3a", 0, 0, 0.0357], ["C", "3a", 0, 0, 0.131], ["C", "3a", 0, 0, 0.2739], ["C", "3a", 0, 0, 0.4168], ["C", "3a", 0, 0, 0.5595], ["C", "3a", 0, 0, 0.6548], ["C", "3a", 0, 0, 0.8453]], "relaxed_in": "r²SCAN", "starting_structure": "a calculated one from the Materials Project", "slab": {"atoms": 84, "thickness_A": 16.0, "surface_cell": {"a": 3.08, "b": 17.71, "gamma": 95.0}}}, "values": {"mean_surface_energy_J_per_m2": 3.76, "ionisation_energy_eV": [5.93, 5.9], "electron_affinity_eV": [3.72, 3.69], "ionisation_energy_hse06_eV": [6.21, 6.24], "electron_affinity_hse06_eV": [3.48, 3.5], "work_function_eV": [4.85, 4.81], "mean_tensile_surface_stress_averaged_over_directions_N_per_m": -0.9, "outer_atoms_move_out_from_slab_middle_A": [{"C": -0.16}, {"Si": -0.2}]}, "measured": ["Measured on SiC (4H, P63mc): electron affinity 3.2 eV.", "Measured on SiC (4H, P63mc): electron affinity 3.55 eV.", "Measured on SiC (6H, P63mc): electron affinity 3.3 eV.", "Measured on SiC (6H, P63mc): electron affinity 3.7 eV (300 K).", "Measured on SiC (6H, P63mc): electron affinity 3.45 eV.", "Measured on SiC (cubic, F-43m): ionisation energy 7 eV (photoemission threshold).", "Measured on SiC (phase not stated): ionisation energy 6.46 eV (p-type; sum of electron affinity and band gap).", "Measured on SiC (phase not stated): ionisation energy 6.5 eV (approximate value).", "Measured on SiC (phase not stated): mean surface energy 2.8 J/m² (ceramic).", "Measured on SiC (hexagonal, P63mc): mean surface energy 3 J/m².", "Measured on SiC (4H, P63mc): work function 4.5 eV.", "Measured on SiC (phase not stated): work function 3.5 eV (effective Richardson value, thermionic emission).", "Measured on SiC (phase not stated): work function 4.4 eV.", "Measured on SiC (phase not stated): work function 3.5 eV (apparent (Richardson) work function, thermionic emission)."], "ground_state": {"method": "r²SCAN", "program": "dft", "energy_above_hull_meV_per_atom": 0, "magnetic_order": "none"}, "notes_on_the_results": {"notes": ["The slab has no gap, because its faces have states of their own or charge passes between them. Moments or a larger reconstruction could open a gap and lower the energy.", "HSE06 was run on a mesh that is coarse for a slab with no gap, so its band edges are less sure."]}, "run_times": {"this_property": ["The learned potential PET-OMat, first guess at the structure, which DFT may not use (14 atoms): 9 s on 4 vCPUs (AMD EPYC).", "The learned potential PET-OMat, screening and relaxations of candidate slabs, 4 runs (at most 128 atoms): from 31 s (1 face) to 7.1 min (13 faces) on 16 vCPUs, summing to 16 min.", "r²SCAN relaxation in a fixed cell, 8 runs (cell with vacuum): from 42 s (98 atoms, 4 k-points, 5 steps) to 10 min (168 atoms, 18 k-points, 8 steps) on 16 vCPUs (Intel Xeon), summing to 28 min.", "r²SCAN single point, 19 runs: from 13 s (28 atoms, 80 k-points) to 14 min (168 atoms, 36 k-points, cell with vacuum) on 16 vCPUs (Intel Xeon), summing to 51 min.", "r²SCAN single point, 5 runs: from 15 s (14 atoms, 98 k-points) to 45 s (14 atoms, 264 k-points) on 4 vCPUs (Intel Xeon), summing to 2.4 min.", "r²SCAN single point with band energies (154 atoms, 12 k-points, bands at 22 k-points, cell with vacuum): 4.0 min on 16 vCPUs (Intel Xeon).", "r²SCAN single point with band energies, 2 runs (14 atoms, bands at 1 k-point): 7 s (64 k-points) and 7 s (49 k-points) on 4 vCPUs (Intel Xeon).", "HSE06 single point with band energies (14 atoms, 64 k-points, bands at 1 k-point): 11 s on 16 vCPUs (Intel Xeon).", "HSE06 single point, 3 runs (cell with vacuum): from 3.9 min (98 atoms, 4 k-points) to 13 min (112 atoms, 8 k-points) on 16 vCPUs (Intel Xeon), summing to 22 min.", "Together these used 32 vCPU-hours.", "These runs were for 5 cuts of its faces together."]}}